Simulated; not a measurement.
{"reaction": "Hf(MeCp)F3 → Hf(MeCp)F2 + F", "what": "Loss of F from trifluoro(methylcyclopentadienyl)hafnium as a radical, in the gas", "ligands": {"MeCp": "methylcyclopentadienyl"}, "about": "Each species is calculated as one uncharged molecule in vacuum, in its lowest form found, whatever its form in a real solid, liquid or vapour. Molecules are chosen to fill series, and some have never been made.", "series": ["Loss of F from M(MeCp)F3 as a radical, in the gas", "Loss of X from Hf(MeCp)X3 as a radical, in the gas", "Loss of F from HfF3Z as a radical, in the gas"], "method": {"program": "The DFT code, in Gaussian basis sets, with all electrons and scalar relativity (X2C).", "structures": "Shapes, conformers and spins were searched with the learned potential OrbMol-v2. The lowest few of each spin were then relaxed in PBE0-D3(BJ), which also gave the harmonic vibrations. That used x2c-TZVPPall on C and H, and the energies' basis on other atoms.", "energies": "Single points on those structures, each with a search for lower electronic states, in x2c-TZVPPall (quadruple zeta from K on) with added diffuse functions, and with no counterpoise correction. Open shells are unrestricted, and so is a singlet where that lowers it. Each species has the spin that is lowest in ωB97M-V, which is the main method. ωB97M(2) is a double hybrid. Its second-order term can fail badly for a partly filled d shell, above all in the first row.", "CCSD(T)": "On restricted Hartree–Fock orbitals, in x2c-TZVPPall, plus MP2's change on going to x2c-QZVPPall with added diffuse functions. Hf to Hg instead have cc-pwCVTZ-PP and cc-pwCVQZ-PP, with core potentials. The valence is correlated, with any shells just under it, and the rest is frozen. It isn't extrapolated to a complete basis.", "thermal_terms": "An ideal gas at 1 bar, of rigid rotors with PBE0-D3(BJ)'s unscaled harmonic vibrations. The entropy of modes under about 100 cm⁻¹ is damped by Grimme's formula. Only one conformer counts, so entropies and free energies of floppy molecules are rough. All the methods share these terms, and the spin–orbit shift.", "charges_and_bond_orders": "Intrinsic charges and spin populations come from the DFT code's own form of intrinsic atomic orbitals, and bond orders are Wiberg–Mayer indices in similar orbitals.", "spin_orbit_coupling": "Its shift is that of self-consistent two-component PBE0, in a triple-zeta basis with spin–orbit core potentials on heavy atoms. A light degenerate radical has its first-order lowering instead, and a free F, Cl or Br atom has its hydride's shift plus that lowering (an atom's from the DFT code's built-in PBE atom)."}, "check_against_measurements": "This reaction counts as unchecked, as the check had too few cases like it. On 30 measured transition metals' bond enthalpies (nearly all to F, Cl or methyl, and none of them to Zr or Hf), ωB97M-V is off by a mean of 18 kJ/mol (4.8%), and passes the marks that were set beforehand.", "check_of_the_search": "Of 139 random reactions that were searched again, with 2.5 times the effort and other random starts, 0 of 263 species and 2 of 32 saddles came out over 4 kJ/mol lower. The largest fall in a barrier was 41 kJ/mol (13%). The reaction enthalpies moved by a mean of 0.1 kJ/mol (0.04%). That leaves out 1 whose repeat hadn't ended.", "products_less_reactants": {"enthalpy_at_298_K_kJ_per_mol": {"ωB97M-V": 652.8, "PBE0-D3(BJ)": 633.6, "r²SCAN-D4": 648.8, "ωB97M(2)": 648.5, "CCSD(T)": 658.1}, "agreement": "The 5 values agree on its sign. They span 24 kJ/mol, or 4% of ωB97M-V's.", "its_parts_kJ_per_mol": {"ωB97M-V electronic energy": 658.6, "spin–orbit shift": -1.9, "PBE0-D3(BJ) zero-point energy": -7.3, "heating to 298 K": 3.4}, "PBE0-D3(BJ)_entropy_at_298_K_J_per_mol_K": 143, "ωB97M-V_Gibbs_energy_at_1_bar_kJ_per_mol": {"298 K": 610, "500 K": 582, "700 K": 554}, "D3(BJ)_dispersion's_part_of_PBE0's_value_kJ_per_mol": 3.7}, "the_broken_bond_in_PBE0-D3(BJ)": {"ligand": "F", "distances_Å": {"Hf–F": 1.907}, "bond_order": 0.82, "relaxed_force_constant_N_per_m": 392, "ligand's_intrinsic_charge_e": -0.5, "ligand's_Bader_charge_e": -0.72, "electronic_energy_to_part_the_unrelaxed_fragments_kJ_per_mol": 672, "their_relaxation_afterwards_kJ_per_mol": {"the rest": -33, "the ligand": 0}}, "ceilings_on_the_rate": {"method": "A rough ceiling, as no path was searched: the equilibrium constant, times the rate at which the two products would rejoin if every collision of hard spheres 5 Å across did so, and at most kT/h. A barrier to rejoining, a change of spin or the need to line up makes the real rate lower, perhaps by powers of ten. It's the forward rate alone, in the high-pressure limit, so a small molecule at a reactor's pressure can be far slower, and a surface far faster. The rates aren't checked against measurements, and an error of 10 kJ/mol changes one 8-fold at 300 °C. The methods share their entropies, whose error can be tenfold too, and isn't in the spread.", "200 °C": {"log10_of_the_rate_per_s": {"ωB97M-V": -54.7, "PBE0-D3(BJ)": -52.6, "r²SCAN-D4": -54.2, "ωB97M(2)": -54.2, "CCSD(T)": -55.3}, "spread_across_methods_in_powers_of_ten": 2.7, "in_ωB97M-V": {"set_by": "the products' parting", "ΔH_kJ_per_mol": 653, "log10_of_the_prefactor_of_exp(−ΔH/RT)_per_s": 17.4}}, "300 °C": {"log10_of_the_rate_per_s": {"ωB97M-V": -42.2, "PBE0-D3(BJ)": -40.4, "r²SCAN-D4": -41.8, "ωB97M(2)": -41.8, "CCSD(T)": -42.7}, "spread_across_methods_in_powers_of_ten": 2.2, "in_ωB97M-V": {"set_by": "the products' parting", "ΔH_kJ_per_mol": 653, "log10_of_the_prefactor_of_exp(−ΔH/RT)_per_s": 17.4}}, "400 °C": {"log10_of_the_rate_per_s": {"ωB97M-V": -33.4, "PBE0-D3(BJ)": -31.9, "r²SCAN-D4": -33.1, "ωB97M(2)": -33.1, "CCSD(T)": -33.8}, "spread_across_methods_in_powers_of_ten": 1.9, "in_ωB97M-V": {"set_by": "the products' parting", "ΔH_kJ_per_mol": 653, "log10_of_the_prefactor_of_exp(−ΔH/RT)_per_s": 17.3}}}, "species": [{"species": "Hf(MeCp)F3", "name": "trifluoro(methylcyclopentadienyl)hafnium", "formula": "C6H7F3Hf", "spin": "singlet", "starts_relaxed": {"by the learned potential": 24, "by DFT, until clearly higher": 3}, "in_PBE0-D3(BJ)": {"bonds_to_the_centre": [{"ligand": "MeCp", "count": 1, "binds": "by 5 of its 5 possible donor atoms", "distances_Å": {"Hf–C": [2.484, 2.484, 2.491, 2.493, 2.524]}, "sum_of_those_bonds'_orders": 1.15, "ligand's_intrinsic_charge_e": -0.31}, {"ligand": "F", "count": 3, "distances_Å": {"Hf–F": 1.906}, "bond_order": 0.82, "relaxed_force_constant_N_per_m": 395, "ligand's_intrinsic_charge_e": -0.5}], "angles_degrees": {"F–Hf–F": [105], "F–Hf–MeCp": [112, 114]}, "centre's_charge_e": {"intrinsic": 1.8, "Bader": 2.65}, "dipole_moment_D": 3.57, "highest_filled_level_eV": -7.58, "orbital_gap_eV": 6.95, "zero_point_energy_kJ_per_mol": 309.6, "entropy_at_298_K_J_per_mol_K": 448, "strongest_harmonic_infrared_bands_[cm⁻¹,km/mol]": [[620, 200], [642, 133], [832, 102], [880, 22], [1057, 21]], "atoms_Å": "Hf 0.000 0.000 0.000; C 2.321 0.449 -0.792; C 2.465 -0.475 0.269; C 3.158 -0.236 1.567; C 1.838 -1.675 -0.142; C 1.341 -1.501 -1.456; C 1.639 -0.185 -1.858; H 2.670 1.471 -0.785; H 2.698 -0.804 2.375; H 3.132 0.818 1.843; H 4.206 -0.538 1.496; H 1.749 -2.572 0.454; H 0.795 -2.236 -2.028; H 1.365 0.274 -2.796; F -0.693 1.554 -0.858; F -1.391 -1.299 -0.108; F 0.118 0.456 1.848"}}, {"species": "Hf(MeCp)F2", "name": "difluoro(methylcyclopentadienyl)hafnium", "formula": "C6H7F2Hf", "spin": "doublet", "⟨S²⟩_in_ωB97M-V": 0.752, "starts_relaxed": {"by the learned potential": 24, "by DFT, until clearly higher": 1}, "in_PBE0-D3(BJ)": {"bonds_to_the_centre": [{"ligand": "MeCp", "count": 1, "binds": "by 5 of its 5 possible donor atoms", "distances_Å": {"Hf–C": [2.448, 2.453, 2.453, 2.509, 2.526]}, "sum_of_those_bonds'_orders": 1.27, "ligand's_intrinsic_charge_e": -0.34}, {"ligand": "F", "count": 2, "distances_Å": {"Hf–F": 1.908}, "bond_order": 0.84, "relaxed_force_constant_N_per_m": 388, "ligand's_intrinsic_charge_e": -0.5}], "angles_degrees": {"F–Hf–F": [115], "F–Hf–MeCp": [119, 126]}, "centre's_charge_e": {"intrinsic": 1.34, "Bader": 2.06}, "centre's_intrinsic_spin_population": 0.98, "dipole_moment_D": 2.99, "highest_filled_level_eV": -4.93, "orbital_gap_eV": 3.27, "zero_point_energy_kJ_per_mol": 302.3, "entropy_at_298_K_J_per_mol_K": 433, "strongest_harmonic_infrared_bands_[cm⁻¹,km/mol]": [[620, 158], [631, 53], [808, 50], [870, 24], [1052, 21]], "atoms_Å": "Hf 0.000 0.000 0.000; C 0.937 -0.925 -2.064; C 0.642 -2.078 -1.285; C -0.366 -3.127 -1.615; C 1.463 -2.033 -0.148; C 2.282 -0.874 -0.215; C 1.984 -0.214 -1.427; H 0.489 -0.683 -3.017; H -0.751 -3.606 -0.715; H -1.211 -2.708 -2.164; H 0.082 -3.902 -2.242; H 1.445 -2.745 0.665; H 3.034 -0.587 0.503; H 2.423 0.711 -1.771; F -0.061 1.907 0.017; F -1.391 -0.854 0.992"}}, {"species": "F", "name": "fluorine atom", "formula": "F", "smiles": "[F]", "spin": "doublet", "⟨S²⟩_in_ωB97M-V": 0.752}], "run_times": ["search over shapes, conformers and spins, with the learned potential OrbMol-v2, 2 runs (16 to 17 atoms): 63 to 81 s each on 4 vCPUs (AMD EPYC).", "PBE0-D3(BJ) relaxations and vibrations, in the DFT code, 2 runs (16 to 17 atoms): 662 to 819 s each on 8 vCPUs (AMD EPYC).", "single points in four functionals, with PBE0's charges and bond orders, in the DFT code, 2 runs (16 to 17 atoms): 213 to 321 s each on 8 vCPUs (AMD EPYC).", "PBE0-D3(BJ) relaxations and vibrations, in the DFT code (1 atoms): 4 s on 4 vCPUs (AMD EPYC).", "single points in four functionals, with PBE0's charges and bond orders, in the DFT code (1 atoms): 3 s on 4 vCPUs (AMD EPYC).", "PBE0 single points without and with spin–orbit coupling, in the DFT code, 2 runs (16 to 17 atoms): 29 to 110 s each on 8 vCPUs (AMD EPYC).", "CCSD(T) in a triple-zeta basis, and MP2 in a quadruple-zeta one, in the DFT code (17 atoms): 514 s on 32 vCPUs (AMD EPYC).", "CCSD(T) in a triple-zeta basis, and MP2 in a quadruple-zeta one, in the DFT code (16 atoms): 60 s on one H200.", "PBE0 single points without and with spin–orbit coupling, in the DFT code (2 atoms): 3 s on 4 vCPUs (AMD EPYC).", "CCSD(T) in a triple-zeta basis, and MP2 in a quadruple-zeta one, in the DFT code (1 atoms): 4 s on 4 vCPUs (AMD EPYC).", "PBE0-D3(BJ) single points of the two unrelaxed fragments, in the DFT code (16 atoms): 24 s on 8 vCPUs (AMD EPYC)."]}